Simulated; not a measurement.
{"formula": "Sb", "space_group": "R-3m", "property": "dilute substitutional solute", "of": {"solute": "As"}, "method": {"name": "r²SCAN+rVV10 supercell, relaxed in a fixed cell and corrected for its strain", "program": "dft", "known_error": "In pure non-magnetic metals, plain r²SCAN missed 22 measured heats of solution by 0.13 eV on average and up to 0.5, 32 changes of volume by 0.6 Å³ and up to 3.8, with transition metals' the worst, and 18 bindings with a vacancy by 0.07 eV and up to 0.2, and all three heats at saturation were 0.3 to 0.7 eV too high."}, "notes": ["One atom of As took the place of one of Sb in a supercell of 50 atoms that repeats every 11.3 Å, and the atoms were relaxed in the fixed cell.", "No site between the atoms was calculated. Each relaxation kept its starting symmetry, so a lower form with less would have been missed. Zero-point motion and the entropy of vibrations are left out.", "The values leave out spin–orbit coupling."], "structure": {"cell": {"a": 4.327, "c": 11.343}, "sites": [["Sb", "6c", 0, 0, 0.2332]], "relaxed_in": "r²SCAN+rVV10", "starting_structure": "a measured one from the Crystallography Open Database"}, "values": {"replaces": "Sb", "heat_of_solution_from_its_element_eV": 0.1, "heat_of_solution_at_saturation_eV": 0.13, "change_of_volume_Å3_per_solute_atom": -9.3}, "ground_state": {"method": "r²SCAN+rVV10", "program": "dft", "energy_above_hull_meV_per_atom": 0, "magnetic_order": "none"}, "notes_on_the_results": {"notes": ["Its heat of solution is 0.10 eV, counted from grey As (space group R-3m). At saturation the heat is 0.13 eV, with a chemical potential, counted from the element at 0 K, of −0.02 eV for As, in equilibrium with solid SbAs from the Materials Project. The higher that is, the less dissolves.", "Relaxing moves the nearest atoms: 6 Sb by 0.06 Å inwards on average. By the cell's stress and the host's bulk modulus, each atom of As would shrink the crystal by 9.3 Å³, or 30% of a mean atom's volume. No moment was put on the solute."]}, "run_times": {"this_property": ["Choice of a supercell: 4 s on 16 vCPUs (Intel Xeon).", "r²SCAN+rVV10 single point, 3 runs (2 atoms, 3,125 k-points): 6 to 8 s each on 4 vCPUs (Intel Xeon), summing to 21 s.", "r²SCAN+rVV10 single point (50 atoms, 5×5×5 k-mesh): 96 s on 16 vCPUs (AMD EPYC).", "r²SCAN+rVV10 relaxation in a fixed cell, 2 runs (50 atoms, 3×3×3 k-mesh): 62 s (6 steps) and 96 s (4 steps) on 16 vCPUs (AMD EPYC).", "Together these used 70 vCPU-minutes.", "Its runs, timed or not, include those on the perfect crystal, but not any shared ones behind its elements' energies and its competing phases."]}}